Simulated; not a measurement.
{"formula": "CeNi2Al3", "space_group": "P6/mmm", "property": "sound speeds, the Debye temperature, and rough estimates of the thermal conductivity", "method": {"name": "Christoffel's equation for sound, starting from the crystal as relaxed in PBEsol", "program": "dft", "run_in": "PBEsol", "by_quantity": ["Debye temperature, longitudinal speed of sound, transverse speed of sound: PBEsol, from the elastic constants"], "in_general": "The elastic constants, from strained cells in the ground state's own method, give the speeds and the Debye temperature. Cahill's model gives the conductivity of a glass, and Slack's formula a rough one for the crystal, with no scattering calculated and the anharmonicity guessed from Poisson's ratio. In our test on 51 measured crystals, with r²SCAN's elastic constants, Slack's was typically off by a factor of 2.6, either way. The ground state's own program gives the stresses. Our own scripts fit the elastic constants to them, and apply the published formulas."}, "structure": {"cell": {"a": 5.232, "c": 3.998}, "sites": [["Ce", "1a", 0, 0, 0], ["Ni", "2c", "1/3", "2/3", 0], ["Al", "3g", 0.5, 0, 0.5]], "relaxed_in": "PBEsol", "starting_structure": "a calculated one from the Materials Project"}, "values": {"longitudinal_sound_speed_of_a_polycrystal_in_km/s": 6.15, "shear_sound_speed_of_a_polycrystal_in_km/s": 3.6, "Debye_mean_of_the_sound_speeds_in_km/s": 3.99, "highest_sound_speed_in_any_direction_in_km/s": 6.38, "lowest_sound_speed_in_any_direction_in_km/s": 3.44, "acoustic_impedance_of_a_polycrystal_in_MRayl": 36.5, "Debye_temperature_from_the_elastic_constants_in_K": 473, "least_lattice_thermal_conductivity_at_300_K_by_Cahill's_model_in_W/(m_K)": 1.02, "lattice_thermal_conductivity_at_300_K_by_Slack's_formula_in_W/(m_K)": null}, "notes_on_the_results": {"notes": ["Sound, from the elastic constants by the DFT code's PBEsol: in a polycrystal 6.15 km/s lengthwise and 3.60 in shear, from a bulk modulus of 122 GPa, a shear modulus of 76.9 GPa and a density of 5.93 g/cm³. Its acoustic impedance is 36.5 MRayl.", "The three waves' speeds in km/s are 5.90, 3.84 and 3.44 along a; 6.31, 3.84 and 3.84 along c. Over all directions they range from 3.44 to 6.38.", "Debye temperature: 473 K, from a mean speed of 3.99 km/s, which is over the single crystal's directions and weights the slowest waves most.", "Cahill's model gives 1.02 W/(m K) at 300 K for the conductivity that its lattice would have as a glass, which is roughly the least that it could have.", "In PBEsol it is a metal, whose electrons carry and scatter heat, so Slack's estimate is left out."]}, "run_times": {"this_calculation": ["PBEsol relaxation in a fixed cell for the elastic constants, 4 runs (6 atoms, 2,873 k-points): from 4 s (1 step) to 55 s (3 steps) on 16 vCPUs, summing to 92 s."]}}